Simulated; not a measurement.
{"formula": "Fr2LiGdCl6", "space_group": "Fm-3m", "property": "band gap", "method": {"name": "HSE06, without phonons or spin–orbit coupling, but for the values that name the coupling", "program": "dft", "known_error": "In our tests on 19 halides to which it gave over 6 eV, HSE06 was 2 eV narrower than the measured gap on average."}, "notes": ["That is with the moments along c, and is only an estimate, since a magnet's band edges may be other states in the two methods.", "The remaining notes are on the crystal's structure and ground state.", "Nearly all the compounds of Fr from which the hull is built are copies of like elements' compounds, so a missing competing phase is likelier than usual.", "r²SCAN+rVV10 can choose the wrong magnetic order, or give one to a crystal that really has none."], "caution": "The crystal's structure or ground state is in some doubt; see the notes after the results.", "structure": {"cell": {"a": 10.509}, "sites": [["Fr", "8c", 0.25, 0.25, 0.25], ["Li", "4a", 0, 0, 0], ["Gd", "4b", 0.5, 0.5, 0.5], ["Cl", "24e", 0.2468, 0, 0]], "relaxed_in": "r²SCAN+rVV10", "starting_structure": "a guess, made by putting other elements into another crystal's structure, with its cell estimated from like compounds, by learned potentials and a fit to DFT's volumes"}, "values": {"band_gap_eV": 6.15, "gap_type": "direct", "valence_top_at": "Γ", "conduction_bottom_at": "Γ", "least_direct_gap_eV": 6.15, "band_gap_with_spin_orbit_eV": 5.94}, "ground_state": {"method": "r²SCAN+rVV10", "program": "dft", "energy_above_hull_meV_per_atom": 0, "band_gap_eV": 4.25, "band_gap_with_spin_orbit_eV": 4.04, "magnetic_order": "ferromagnetic", "kind_of_order_is_decided_in_this_method": false}, "notes_on_the_results": {"notes": ["Both edges belong to the majority spin.", "The gap with spin–orbit coupling is HSE06's, less the 0.21 eV that the coupling takes from the gap in r²SCAN+rVV10 on this structure.", "The remaining notes are on the crystal's structure and ground state.", "The magnetic order is undecided, since the lowest states are too close to rank with confidence. The spins lie 7.4 Å or more apart and hardly couple, so they would be paramagnetic at all but the lowest temperatures."]}, "run_times": {"this_property": ["HSE06 single point with band energies (10 atoms, 16 k-points, bands at 2 k-points, spin-polarised): 20 s on 16 vCPUs (Intel Xeon)."]}}